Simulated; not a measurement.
{"formula": "Rh5Ir6Zn", "space_group": "Immm", "property": "Mössbauer parameters", "of": {"nucleus": "193Ir"}, "method": {"name": "r²SCAN", "program": "dft", "known_error": "These runs use's own PAW data, which differ from the ground state's."}, "notes": ["Spin–orbit coupling is left out, which can move the gradients at and beside Ir. In our tests it moved some heavy elements' by next to nothing, and Bi's in Bi₂Se₃ by over half.", "Where the asymmetry is near 1, the signs and Vzz's axis say little."], "values": {"sites": {"Ir1": {"isomer_shift_mm_per_s": 0.28, "quadrupole_splitting_mm_per_s": -0.96, "Vzz_1e21_V_per_m2": -6.18, "asymmetry": 0.16, "Vzz_axis": "along c"}, "Ir2": {"isomer_shift_mm_per_s": 0.38, "quadrupole_splitting_mm_per_s": -0.65, "Vzz_1e21_V_per_m2": -3.77, "asymmetry": 0.84, "Vzz_axis": "along a"}}, "mean_isomer_shift_mm_per_s": 0.35}, "structure": {"cell": {"a": 3.819, "b": 7.65, "c": 11.454}, "sites": [["Rh", "2a", 0, 0, 0], ["Rh", "4i", 0, 0, 0.3336], ["Rh", "4j", 0.5, 0, 0.168], ["Ir", "4h", 0, 0.2545, 0.5], ["Ir", "8l", 0, 0.2489, 0.1669], ["Zn", "2d", 0.5, 0, 0.5]], "relaxed_in": "r²SCAN", "starting_structure": "a calculated one from the Alexandria database"}, "ground_state": {"method": "r²SCAN", "program": "dft", "energy_above_hull_meV_per_atom": 67, "magnetic_order": "none"}, "notes_on_the_results": {"notes": ["The parameters are for atoms at rest. Velocities are for the γ ray of 73 keV. The splitting has the sign of eQVzz, for the ground level's tabulated quadrupole moment Q of +751 mb (Stone, IAEA, INDC(NDS)-0833, 2021). A site's number counts its element's sites in the structure's order.", "By Löwdin's projections in the DFT code, Ir1's d orbitals hold 7.92 electrons, and dxy + dx²−y² − (dxz + dyz)/2 − dz² is +0.06, with z along the axis of Vzz; Ir2's d orbitals hold 7.90 electrons, and dxy + dx²−y² − (dxz + dyz)/2 − dz² is +0.04, with z along the axis of Vzz. These counts move charge from anions to cations, so they compare only between sites with like neighbours, and to about 0.03 electron. A positive imbalance makes Vzz more positive, but uneven p orbitals, which aren't counted, often outweigh it.", "The isomer shift is against Ir metal, from the density at the nucleus by a straight line that is fitted to the measured shifts of 7 sites. So few sites make the known error itself unsure, and five of them are complex ions, which we calculated in salts of our own choice."]}, "run_times": {"this_property": ["r²SCAN single point with electric field gradients (12 atoms, 1,152 k-points): 2.9 min on 4 vCPUs (Intel Xeon).", "r²SCAN single point with electric field gradients on a coarser k-mesh as a check (12 atoms, 540 k-points): 50 s on 4 vCPUs (Intel Xeon).", "r²SCAN single point (12 atoms, 540 k-points): 49 s on 4 vCPUs (Intel Xeon).", "Together these used 18 vCPU-minutes."]}}